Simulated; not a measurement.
{"formula": "Sn3SeS2", "space_group": "P-3m1", "property": "optical response and colour of a metal", "method": {"name": "r²SCAN+rVV10", "program": "dft", "known_error": "In our tests on 21 metals, its reflectance near 633 nm missed the measured one by 4 percentage points in the median, but by 19 to 28 in copper, TiN and AuAl₂, and in an earlier test by 38 in VN."}, "notes": ["The spectrum is that of independent particles, without local fields or spin–orbit coupling. The free electrons' damping isn't calculated, but taken as 0.1 eV. The transitions between bands are smeared by 0.1 eV, and their lifetimes, which would smooth peaks and dips, are left out.", "A reflectance is a flat surface's at normal incidence, and the colour is that of its mirror reflection in daylight. They and ε are means over polarisations. The film is free-standing and has that mean ε, and the sunlight is AM1.5G. The sphere is far smaller than the wavelength, and a value for a range is a mean over photon energy.", "The remaining notes are on the crystal's structure and ground state.", "The ground state's two gaps alone don't show whether spin–orbit coupling has inverted the bands."], "caution": "Some of these results are doubtful; see the notes after them.", "values": {"unscreened_plasma_energy_of_free_electrons_eV": null, "polarisation_of_plasmon_and_onset": "none, as they are those of the mean ε", "lowest_plasmon_eV": null, "interband_onset_eV": null, "reflectance_percent": {"450 nm": 63, "550 nm": 58, "633 nm": 56, "650 nm": 55}, "permittivity_at_633_nm": {"ε1": 20, "ε2": 31}, "interband_ε2": {"0.5 eV": 20, "0.75 eV": 16, "1 eV": 16, "1.25 eV": 20, "1.5 eV": 23, "2 eV": 33, "3 eV": 21, "5 eV": 5.7}, "colour_CIELAB": {"L*": 81, "a*": 0, "b*": -4, "C*": 4}, "sunlight_absorbed_by_an_opaque_piece_percent": 45, "daylight_through_a_10_nm_film_percent": 12, "width_of_hyperbolic_range_eV": 0.0, "absorption_of_a_small_sphere_in_water_um2_per_um3": {"400 to 700 nm": 8.0, "700 to 1350 nm": 2.4}, "mean_interband_ε2_from_800_to_2500_nm": 19}, "structure": {"cell": {"a": 4.134, "c": 10.132}, "sites": [["Sn", "1a", 0, 0, 0], ["Sn", "2d", "1/3", "2/3", 0.3244], ["Se", "1b", 0, 0, 0.5], ["S", "2d", "1/3", "2/3", 0.8379]], "relaxed_in": "r²SCAN+rVV10", "starting_structure": "a calculated one from the Open Quantum Materials Database"}, "ground_state": {"method": "r²SCAN+rVV10", "program": "dft", "energy_above_hull_meV_per_atom": 77, "magnetic_order": "none"}, "notes_on_the_results": {"notes": ["In this method it is a semimetal, whose few free carriers depend on how the Fermi level is smeared. Their plasma energy comes out about 0.5 eV, which is too rough to count as a value, and the plasmon gets none either.", "Up to 8 eV, the mean ε₂ of the transitions between bands has local peaks of 34 at 2.2 eV and 5.2 at 7.6 eV. It is already over 1 at 0.3 eV, the lowest energy that is looked at, so no onset is given.", "The absorption of a small sphere of it in water has no strong, clear peak between 0.5 and 5 eV, but rises to 87 μm² per μm³ by 5 eV. The sphere's plasmon needs ε₁ near −3.5 and a small ε₂.", "The remaining notes are on the crystal's structure and ground state.", "The ground state's bands, in r²SCAN+rVV10, touch or overlap only slightly, and that functional can close a real gap."]}, "run_times": {"this_property": ["r²SCAN+rVV10 single point with independent-particle optics (6 atoms, 243 k-points, 42 empty bands): 21 min on 4 vCPUs (AMD EPYC)."]}}